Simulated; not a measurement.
{"formula": "Ba4In2N", "space_group": "I4_1/amd", "property": "orbital make-up of the electronic states", "method": {"name": "r²SCAN, with Löwdin's projections of the states", "program": "our DFT code", "known_error": "In our tests on 61 crystals, our DFT code and VASP agreed within 0.05 eV on a centre and 1 point on a share nine times in ten, but another choice of orbitals often changes a share by 10 to 60% of itself, and typically moves a centre by 0.1 eV, or by 0.3 for an early metal's d and 0.7 for a metal's p."}, "notes": ["Our DFT code projects the states on free atoms' orbitals, made orthogonal by Löwdin's method, and our own script averages over energy, so counts and shares are approximate.", "A shell's centre is the mean energy of the middle 80% of its filled states, over all its element's atoms, and its marks are the means around their 10% and 90% points. Its count includes its share of the bonds, so a formally empty shell has one too.", "What a shell has below the lowest energy that is counted, as in the 2s bands of N, O and F, is left out, so its count can be short.", "Energies are from the Fermi level, and states are counted down to −12 eV, or −17 for Ba 5p and In 5s. A shell may have gaps between its marks, so its centre is a mean and needn't be a level. Weight in a distant band can pull a mark far out, and the centre too.", "Densities of states are of both spins, and are converged to about 5%, except beside narrow peaks and in dips. Those at the Fermi level are averaged over about 0.1 eV, so beside a steep edge they take in its tail.", "The rest of the states lies in shells that aren't named, such as most elements' outer s, or in no orbital, as between the atoms. Most metals' empty p shells aren't projected on, so their neighbours' counts and shares take in part of that weight.", "The empty d shell of Ba is projected on for the shares, and not for the counts.", "The d shell of Ba is wide enough to take in part of the neighbours' states, so its weight at the Fermi level can be too high.", "These states are calculated without spin–orbit coupling, which would split Ba 5p and In 5p."], "caution": "The crystal's structure or ground state is in some doubt; see the notes after the results.", "structure": {"origin_choice": 2, "cell": {"a": 5.555, "c": 31.435}, "sites": [["Ba", "8e", 0, 0.25, 0.1332], ["Ba", "8e", 0, 0.25, 0.7919], ["In", "8e", 0, 0.25, 0.2838], ["N", "4a", 0, 0.75, 0.125]], "relaxed_in": "r²SCAN", "starting_structure": "a calculated one, made by putting other elements into a structure from the Materials Project or the Crystallography Open Database and relaxing it with the learned potential PET-OMat"}, "values": {"filled_shells": {"Ba 5p": {"electrons_per_atom": 6.0, "centre_eV": -13.81, "lower_mark_eV": -14.5, "upper_mark_eV": -13.0}, "In 5s": {"electrons_per_atom": 1.6, "centre_eV": -4.8, "lower_mark_eV": -5.7, "upper_mark_eV": -3.5}, "In 5p": {"electrons_per_atom": 2.8, "centre_eV": -0.76, "lower_mark_eV": -2.5, "upper_mark_eV": -0.2}, "N 2p": {"electrons_per_atom": 4.7, "centre_eV": -1.58, "lower_mark_eV": -2.3, "upper_mark_eV": -0.9}}, "states_at_the_fermi_level_per_eV_per_atom": 0.55, "mean_states_per_eV_per_atom_in_ranges_from_the_fermi_level": {"−1.5 to 0 eV": 0.86, "−0.3 to 0 eV": 0.65, "0 to 0.3 eV": 0.42, "0 to 1.5 eV": 0.44}, "shares_at_the_fermi_level_percent": {"Ba 5d": 45, "In 5p": 44, "N 2p": 3, "In 5s": 1, "the rest": 7}, "states_at_the_fermi_level_per_eV_per_atom_of_its_element": {"Ba 5d": 0.44, "In 5s": 0.012, "In 5p": 0.86, "N 2p": 0.11}}, "ground_state": {"method": "r²SCAN", "program": "our DFT code", "energy_above_hull_meV_per_atom": 21, "magnetic_order": "ferromagnetic", "kind_of_order_is_decided_in_this_method": false}, "notes_on_the_results": {"notes": ["Within 1.5 eV of the Fermi level the density of states, per eV and atom and averaged over about 0.1 eV, is highest (1.23) at −0.95 eV. It stays above half of that from −1.83 to −0.08 eV, which reaches beyond those 1.5 eV. Within 1.5 eV of the Fermi level it is lowest (0.087) at +0.50 eV.", "The remaining notes are on the crystal's structure and ground state.", "The magnetic order is undecided, since a rougher run with opposed spins, which are slight within the atomic spheres, ended near or below parallel spins and wasn't followed up. DFT often gives a metal weak moments that the real one lacks, so this one's may not be real."]}, "run_times": {"this_property": ["Our DFT code, r²SCAN single point with density of states, 4 runs (14 atoms, 12×12×12 k-mesh for the density of states, spin-polarised): from 2.6 min (7×7×7 k-mesh) to 4.5 min (10×10×10 k-mesh) on 16 vCPUs (AMD EPYC), summing to 14 min.", "Of these, the runs added for the analysis of the shells (methods run: r²SCAN) used 1.9 vCPU-hours.", "Of these, the runs added for the analysis of the Fermi level (methods run: r²SCAN) used 1.9 vCPU-hours.", "A calculation may also rest on runs that weren't added for it."]}}